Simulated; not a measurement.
{"material": "amorphous SiO₂/largely crystalline HfO₂ with an oxide layer of 50% Ca and 50% Ta", "family": "dipole layers between amorphous silica and largely crystalline hafnia", "design": {"dopant": "Ta", "codopant": "Ca", "share": 50}, "added_cations_1e14_per_cm2": {"Ca": 3.63, "Ta": 3.63}, "method": "Learned potentials made this structure. NEP89 quenched the two films, and PET-MAD relaxed them, and then, with every mass set to 25 u, melted the middle of the stack at 5000 K, held it at 3200 K for 4.5 ps, cooled it to 1400 K in 9 ps and then to 100 K, and relaxed it. r²SCAN at 500 eV (PAW, Γ point, dipole correction) then relaxed it for up to 12 steps, towards 0.12 eV/Å. Atoms tagged 0 stayed where the potentials put them, and those tagged 2 moved as one body. The undoped stacks' and crystalline oxides' values were calculated beforehand in the DFT code, with the same PAW files. A threshold shift is the vacuum step of a blank, which is the same stack with a layer of HfO₂, less this stack's.", "check_against_measurements": "This method missed its check: for six elements, differences between mean shifts were 0.32 V off, where 0.25 was allowed and predicting no change gives 0.44. That supports a large change's direction, and not its size. The other quantities are unchecked. No measured shift was compared for Ca.", "limits": "There is no silicon channel, gate metal or fixed charge, and the layer was put at the interface by hand. The potentials have no explicit long-range electrostatics. PET-MAD's energies favour large dipoles more than r²SCAN's do, so it probably exaggerates differences between layers. The slab's free faces can set its gap. The melt's height is fixed by an assumed volume for each oxide, which the added thickness mostly repeats.", "note": "This is one small glass. Its step scatters from glass to glass by 0.6 to 1.2 V, depending on the layer, so only the mean of many is a prediction. A state's shares are as the DFT code divides it among the atoms, and another division would give other shares.", "zero_of_the_shifts": "The blank only adds HfO₂ to HfO₂, which should shift nothing, yet its vacuum step lies 0.26 ± 0.05 V from that of the stack with no layer, for an unknown cause. So the zero of these shifts is unsure by about that much, and those from the blank were mostly more negative than the measured ones.", "threshold_shift_of_all_cells_V": {"mean": -0.554, "standard_error": 0.076, "cells": 128, "mean_from_the_stack_with_no_layer": -0.289}, "r2SCAN": {"vacuum_step_hafnia_less_silica_eV": -1.476, "slab_gap_eV": 4.49, "highest_filled_state_shares": {"O": 0.95, "Si": 0.0, "Hf": 0.05, "Ca": 0.0, "Ta": 0.0}, "lowest_empty_state_shares": {"O": 0.39, "Si": 0.0, "Hf": 0.52, "Ca": 0.0, "Ta": 0.09}, "threshold_shift_V": -0.42, "largest_force_left_eV_per_angstrom": 0.471, "dopants": {"Ca": {"effective_coordination_number": 5.19, "oxygen_bond_angstrom": 2.388, "share_of_its_oxygens_on_Si": 0.57, "share_of_its_oxygens_on_Hf": 0.48}, "Ta": {"effective_coordination_number": 4.81, "oxygen_bond_angstrom": 1.938, "share_of_its_oxygens_on_Si": 0.3, "share_of_its_oxygens_on_Hf": 0.6}}, "Si_O_Si_bridges": 44, "oxygens_on_one_Si": 10, "O_O_bonds": 0}, "structure_from_the_learned_potentials": {"cell_angstrom": [10.5, 10.5, 29.0], "elements": "O O O O Si Si O Si Si Si Si O O Si O O O O Si O O O Si O O O Si Si O Si Si Si Si O O O O Si O O O Si O Si O O O O Si O O O O O O Si Si O Si O O O O O Si O O O O Si O O Hf O O O O O O O O O O O O O O Hf O Hf O Hf O O Hf O O O O O Hf Hf O Hf O O O O O Hf O Hf Hf Hf O Hf O Hf O Hf O O O O O O Hf Hf Hf O Hf O O O Hf Hf Hf O O O O Hf Hf O O O Ca O O O O O Ta Ca O Ta Ca Ta Ta O O O O O Ca O", "tags": "1110011010111111010010010010010001010111011110111000001101001110101001011121111211222112221122121211212122222221122212121212111222121121211211121111111111111111111111", "positions_angstrom": [[1.042, 3.652, 10.942], [0.791, 7.981, 12.707], [4.526, 1.59, 12.473], [1.158, 9.436, 7.219], [10.282, 9.322, 8.025], [7.827, 6.193, 12.053], [0.447, 9.949, 14.591], [3.871, 9.848, 6.533], [1.548, 4.143, 13.329], [7.702, 5.45, 6.484], [3.405, 0.414, 9.272], [4.544, 7.552, 10.923], [1.148, 6.238, 10.655], [0.292, 6.626, 11.975], [3.664, 9.017, 12.971], [9.15, 2.511, 12.405], [6.388, 6.367, 6.285], [10.04, 1.832, 10.09], [8.786, 3.986, 8.877], [4.925, 8.612, 6.363], [10.22, 4.685, 9.016], [4.45, 1.598, 8.854], [5.206, 7.167, 7.046], [7.02, 1.688, 11.497], [5.641, 7.363, 8.611], [8.546, 9.056, 5.445], [3.713, 8.685, 14.583], [4.771, 2.083, 7.341], [7.656, 3.997, 5.75], [1.102, 4.842, 9.797], [1.164, 9.407, 5.607], [3.706, 4.853, 7.941], [9.131, 0.048, 5.848], [4.694, 5.138, 9.311], [3.899, 6.18, 7.005], [7.978, 3.663, 10.21], [9.299, 10.493, 7.477], [7.7, 3.227, 11.758], [4.596, 4.733, 14.85], [4.981, 7.783, 15.015], [9.624, 7.906, 7.564], [0.126, 2.363, 11.629], [2.277, 8.031, 14.871], [6.042, 0.854, 12.472], [3.626, 10.1, 10.648], [0.422, 7.996, 5.199], [1.912, 1.018, 9.288], [6.72, 6.239, 10.856], [5.399, 6.502, 9.949], [3.931, 3.467, 7.109], [6.352, 2.299, 7.209], [4.395, 0.877, 6.298], [0.125, 0.099, 5.141], [2.744, 9.601, 5.348], [5.875, 9.809, 11.886], [0.56, 0.584, 10.069], [9.46, 7.758, 5.929], [0.871, 0.753, 11.677], [7.792, 2.586, 6.555], [8.871, 6.288, 5.708], [8.201, 4.708, 12.504], [6.118, 3.717, 12.446], [9.24, 6.842, 11.575], [8.246, 1.367, 5.566], [4.483, 9.047, 11.546], [8.867, 2.793, 7.766], [0.971, 2.636, 13.129], [2.251, 5.004, 8.64], [7.91, 5.144, 8.09], [0.759, 8.372, 14.298], [3.472, 9.816, 8.121], [0.044, 9.622, 9.592], [1.926, 2.268, 18.7], [2.256, 5.828, 16.556], [1.551, 9.486, 23.856], [3.77, 10.131, 15.303], [0.628, 6.036, 19.973], [6.127, 7.702, 18.123], [3.914, 4.667, 18.023], [6.793, 5.988, 23.859], [3.796, 2.321, 14.752], [6.597, 0.898, 13.983], [1.865, 7.736, 22.039], [9.609, 9.491, 23.806], [9.605, 5.996, 23.813], [0.439, 2.387, 20.051], [8.522, 2.519, 19.594], [5.646, 0.739, 23.427], [4.396, 4.246, 21.846], [8.238, 5.992, 22.337], [5.819, 9.467, 19.976], [4.778, 7.649, 19.747], [4.396, 0.739, 21.841], [7.121, 4.241, 22.043], [7.468, 6.037, 18.357], [7.12, 0.74, 22.043], [3.384, 5.965, 20.205], [4.352, 5.998, 23.804], [5.932, 5.972, 19.92], [1.212, 4.139, 18.394], [5.65, 4.24, 23.431], [4.74, 0.673, 19.778], [7.12, 7.74, 22.045], [4.979, 4.209, 19.706], [1.869, 0.739, 22.039], [9.648, 0.74, 21.853], [9.607, 2.49, 23.808], [6.794, 9.49, 23.859], [1.866, 4.242, 22.033], [2.984, 9.488, 22.323], [4.352, 9.491, 23.796], [9.774, 0.707, 19.669], [2.03, 9.412, 18.713], [0.403, 0.738, 23.434], [9.647, 4.242, 21.854], [5.645, 7.739, 23.431], [3.266, 9.528, 20.269], [0.404, 4.239, 23.434], [5.999, 0.503, 17.849], [0.401, 7.737, 23.437], [0.842, 7.83, 18.117], [1.55, 5.985, 23.857], [8.455, 9.514, 20.202], [1.55, 2.492, 23.85], [6.722, 4.161, 18.402], [3.313, 2.478, 20.122], [4.387, 1.212, 16.436], [2.986, 5.99, 22.326], [8.236, 9.49, 22.335], [4.353, 2.491, 23.795], [9.983, 4.29, 19.637], [6.794, 2.49, 23.855], [9.258, 5.043, 17.923], [0.524, 9.464, 20.071], [8.238, 2.49, 22.333], [9.956, 7.704, 19.78], [2.985, 2.491, 22.321], [5.824, 2.325, 19.753], [2.823, 2.538, 16.893], [9.648, 7.737, 21.853], [8.563, 6.011, 20.187], [2.161, 6.085, 18.572], [7.232, 9.383, 18.483], [4.395, 7.738, 21.843], [7.37, 6.163, 16.202], [10.22, 7.486, 15.16], [9.828, 9.197, 16.601], [0.549, 5.396, 13.06], [0.815, 0.572, 18.158], [7.61, 9.038, 15.908], [3.352, 7.822, 18.344], [1.712, 4.147, 14.946], [3.305, 4.302, 16.145], [8.642, 1.397, 14.469], [3.038, 4.251, 12.622], [6.863, 7.541, 15.135], [2.359, 0.709, 13.45], [4.552, 3.395, 13.339], [7.223, 2.306, 17.866], [3.408, 0.517, 18.198], [8.576, 0.393, 18.021], [7.333, 7.098, 13.359], [8.687, 7.882, 18.207], [8.339, 2.503, 16.451], [10.438, 5.438, 15.979], [5.65, 2.669, 16.72]]}, "structure_after_r2SCAN": {"cell_angstrom": [10.5, 10.5, 29.0], "elements": "O O O O Si Si O Si Si Si Si O O Si O O O O Si O O O Si O O O Si Si O Si Si Si Si O O O O Si O O O Si O Si O O O O Si O O O O O O Si Si O Si O O O O O Si O O O O Si O O Hf O O O O O O O O O O O O O O Hf O Hf O Hf O O Hf O O O O O Hf Hf O Hf O O O O O Hf O Hf Hf Hf O Hf O Hf O Hf O O O O O O Hf Hf Hf O Hf O O O Hf Hf Hf O O O O Hf Hf O O O Ca O O O O O Ta Ca O Ta Ca Ta Ta O O O O O Ca O", "tags": "1110011010111111010010010010010001010111011110111000001101001110101001011121111211222112221122121211212122222221122212121212111222121121211211121111111111111111111111", "positions_angstrom": [[1.091, 3.688, 10.869], [0.894, 8.034, 12.481], [4.575, 1.655, 12.28], [1.158, 9.436, 7.219], [10.282, 9.322, 8.025], [7.79, 6.26, 12.107], [0.658, 9.968, 14.365], [3.871, 9.848, 6.533], [1.692, 4.22, 13.13], [7.702, 5.45, 6.484], [3.421, 0.408, 9.271], [4.612, 7.57, 10.946], [1.097, 6.278, 10.543], [0.302, 6.655, 11.888], [3.786, 9.123, 12.965], [9.318, 2.704, 12.378], [6.388, 6.367, 6.285], [10.082, 1.84, 10.071], [8.786, 3.986, 8.877], [4.925, 8.612, 6.363], [10.211, 4.691, 8.97], [4.45, 1.598, 8.854], [5.206, 7.167, 7.046], [7.266, 1.684, 12.237], [5.641, 7.363, 8.611], [8.546, 9.056, 5.445], [3.776, 8.738, 14.567], [4.771, 2.083, 7.341], [7.656, 3.997, 5.75], [1.088, 4.868, 9.738], [1.164, 9.407, 5.607], [3.706, 4.853, 7.941], [9.131, 0.048, 5.848], [4.699, 5.15, 9.31], [3.899, 6.18, 7.005], [8.039, 3.597, 10.237], [9.299, 10.493, 7.477], [7.798, 3.314, 11.822], [4.918, 4.85, 14.453], [5.103, 7.961, 15.057], [9.624, 7.906, 7.564], [0.218, 2.404, 11.58], [2.379, 7.944, 14.672], [5.934, 0.828, 12.657], [3.689, 10.093, 10.628], [0.422, 7.996, 5.199], [1.929, 1.0, 9.294], [6.767, 6.262, 10.834], [5.424, 6.505, 9.949], [3.931, 3.467, 7.109], [6.352, 2.299, 7.209], [4.395, 0.877, 6.298], [0.125, 0.099, 5.141], [2.744, 9.601, 5.348], [5.954, 9.881, 11.871], [0.574, 0.571, 10.068], [9.46, 7.758, 5.929], [0.885, 0.765, 11.669], [7.792, 2.586, 6.555], [8.871, 6.288, 5.708], [8.101, 4.775, 12.661], [6.121, 3.767, 11.927], [9.226, 6.834, 11.609], [8.246, 1.367, 5.566], [4.561, 9.075, 11.533], [8.867, 2.793, 7.766], [1.154, 2.693, 13.016], [2.251, 5.004, 8.64], [7.91, 5.144, 8.09], [0.905, 8.385, 14.072], [3.472, 9.816, 8.121], [0.038, 9.617, 9.595], [2.376, 2.3, 18.391], [2.658, 5.845, 16.28], [2.03, 9.528, 23.535], [3.596, 10.174, 15.303], [1.077, 6.09, 19.666], [6.527, 7.77, 17.685], [4.336, 4.721, 17.723], [7.272, 6.03, 23.538], [4.12, 2.518, 14.489], [6.135, 0.684, 14.291], [2.344, 7.778, 21.718], [10.087, 9.533, 23.485], [10.084, 6.037, 23.493], [0.886, 2.415, 19.752], [8.958, 2.56, 19.275], [6.125, 0.78, 23.106], [4.874, 4.287, 21.525], [8.716, 6.033, 22.016], [6.267, 9.504, 19.628], [5.205, 7.709, 19.409], [4.874, 0.78, 21.52], [7.6, 4.282, 21.722], [7.912, 6.077, 18.062], [7.599, 0.781, 21.722], [3.85, 6.016, 19.891], [4.83, 6.04, 23.483], [6.379, 6.063, 19.576], [1.661, 4.177, 18.134], [6.128, 4.282, 23.11], [5.183, 0.73, 19.45], [7.598, 7.782, 21.724], [5.421, 4.266, 19.394], [2.347, 0.78, 21.718], [10.126, 0.782, 21.532], [10.086, 2.531, 23.487], [7.273, 9.532, 23.538], [2.345, 4.284, 21.712], [3.462, 9.529, 22.002], [4.831, 9.533, 23.475], [10.227, 0.753, 19.352], [2.485, 9.477, 18.372], [0.882, 0.78, 23.113], [10.126, 4.284, 21.533], [6.124, 7.781, 23.11], [3.725, 9.565, 19.938], [0.882, 4.281, 23.114], [6.438, 0.575, 17.527], [0.88, 7.779, 23.116], [1.273, 7.89, 17.806], [2.029, 6.026, 23.536], [8.918, 9.554, 19.881], [2.029, 2.534, 23.529], [7.155, 4.21, 18.149], [3.772, 2.533, 19.811], [4.85, 1.238, 16.009], [3.465, 6.032, 22.005], [8.714, 9.532, 22.014], [4.832, 2.532, 23.474], [10.446, 4.326, 19.33], [7.273, 2.531, 23.534], [9.672, 5.045, 17.622], [0.994, 9.519, 19.752], [8.716, 2.531, 22.012], [10.412, 7.755, 19.466], [3.464, 2.533, 22.0], [6.278, 2.369, 19.477], [3.181, 2.575, 16.564], [10.127, 7.778, 21.532], [9.027, 6.051, 19.879], [2.595, 6.13, 18.266], [7.666, 9.439, 18.147], [4.874, 7.78, 21.522], [7.696, 6.173, 15.958], [10.337, 7.547, 14.926], [10.232, 9.299, 16.387], [0.61, 5.436, 12.978], [1.238, 0.62, 17.839], [7.917, 9.168, 15.746], [3.785, 7.867, 18.015], [2.052, 4.224, 14.705], [3.713, 4.314, 15.862], [8.52, 1.23, 14.23], [3.104, 4.434, 12.294], [7.001, 7.659, 15.172], [2.4, 0.781, 13.435], [4.633, 3.583, 12.96], [7.59, 2.359, 17.593], [3.858, 0.602, 17.899], [9.01, 0.445, 17.72], [7.283, 7.243, 13.333], [9.103, 7.91, 17.92], [8.576, 2.496, 16.08], [10.784, 5.502, 15.684], [5.928, 2.785, 16.55]]}, "run_times": ["melt and quench of 2 cells with the learned potential PET-MAD, 64 runs (166 atoms): 2,098 to 5,606 s each on 4 vCPUs (AMD EPYC, Intel Xeon).", "r²SCAN relaxation, 128 runs (166 atoms): 123 to 838 s each on 16 vCPUs (AMD EPYC, Intel Xeon).", "HSE06 single point, 4 runs (166 atoms): 647 to 908 s each on 16 vCPUs (AMD EPYC, Intel Xeon)."]}